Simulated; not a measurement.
{"material": "amorphous Si₃₈Hf₃₄Al₂₈ oxide", "family": "amorphous high-κ oxides", "design": {"base": "Al", "second": "Si", "second_percent": 38, "third": "Hf", "third_percent": 34, "fourth": null, "fourth_percent": 0, "nitrogen": 0}, "nominal_atomic_percent": {"Al": 9.79, "Hf": 11.89, "O": 65.03, "Si": 13.29}, "method": "The learned potential PET-MAD-S 1.6 cooled 6 melts of about 102 atoms (starting temperature 4200 to 4400 K) at 92 to 97 K/ps, with its pressure corrected to DFT's, to 45% of their starting temperature, and then to 300 K in a few ps. r²SCAN+rVV10 then relaxed each glass's atoms and volume at 0 K. Springs kept the hot anions from pairing. So fast a quench leaves more disorder than a real glass has, and the composition may really crystallise or unmix. VASP then calculated the cells in r²SCAN+rVV10 at one k-point, without spin. A cell counts as relaxed if no force is over 0.15 eV/Å. A learned potential proposes how the ions follow a strain or a field, and directions in which it slides are pinned. That can leave one cell's modulus a fifth too high. The moduli are Voigt's averages, an upper bound. Neighbours are counted within 1.32 times the cation's usual distance to its three nearest anions, and their means are over the cations. The mean bond length averages each kind of bond's median. The formation energy is from the elements' crystals and molecules, whose runs had their own cutoff and k-meshes, with no correction. The electrons' responses are plain r²SCAN's. The spectrum is of independent electrons on a finer mesh, with the empty bands raised by HSE06's shift. Tauc's line is fitted where α is 30,000 to 200,000 per cm, and no gap is given where it ends well below the cells' lowest transitions. The index is at 633 nm, from ε∞ in a finite field, with that spectrum's dispersion.", "check_against_measurements": {"summary": "Against measurements on dense films and bulk glasses of oxides and oxynitrides, this method's mean error, and its root-mean-square error in a change, were: density 1% low and 5% (45 cases); Young's modulus 18% low and 21% (29 cases); index 1% high and 3% (34 cases); dielectric constant κ 3% low and 37% (76 cases); Tauc gap 13% low and 23% (31 cases, and 1 with no value). Over amorphous materials of all sorts, they were 1% high and 2% for 50 bond lengths, and 1% high and 13% for 53 coordination numbers. No formation energy or thermal conductivity was compared.", "properties": {"density": {"bar": "met", "least_change_taken_as_resolved": "12%"}, "Young's modulus": {"bar": "missed, with an error in a change of 21% (23% among films), against a bar of 11% and 64% for predicting no change", "least_change_taken_as_resolved": "26%"}, "refractive index": {"bar": "missed, with an error in a change of 4.1% among films, against a bar of 3.5% and 19% for predicting no change", "least_change_taken_as_resolved": "7%"}, "dielectric constant κ": {"bar": "missed, with an error in a change of 37% (45% among films), against a bar of 15% and 90% for predicting no change", "least_change_taken_as_resolved": "57%"}, "Tauc gap": {"bar": "missed, with an error in a change of 23%, against a bar of 9% and 39% for predicting no change", "least_change_taken_as_resolved": "26%"}, "mean bond length": {"bar": "missed, with an error in a change of 2.7% among films, against a bar of 2% and 22% for predicting no change", "least_change_taken_as_resolved": "4%"}, "mean coordination number": {"bar": "missed, with an error in a change of 13% (15% among films), against a bar of 10% and 69% for predicting no change", "least_change_taken_as_resolved": "17%"}}}, "density_g_per_cm3": {"mean": 4.829, "standard_error": 0.063, "cells": 6}, "youngs_modulus_gpa": {"mean": 100.607, "standard_error": 4.622, "cells": 6}, "refractive_index": {"mean": 1.725, "standard_error": 0.009, "cells": 4}, "static_dielectric_constant": {"mean": 8.924, "standard_error": 0.451, "cells": 4}, "tauc_gap_ev": {"mean": 6.065, "standard_error": 0.042, "cells": 4}, "mean_coordination": {"mean": 4.831, "standard_error": 0.024, "cells": 6}, "mean_bond_length_angstrom": {"mean": 1.875, "standard_error": 0.004, "cells": 6}, "formation_energy_ev_per_atom": {"mean": -3.253, "standard_error": 0.003, "cells": 6}, "reuss_lower_bound_on_youngs_modulus_gpa": 89.661, "neighbours": {"Al": {"O": {"number": 4.35, "median_distance_angstrom": 1.794}}, "Hf": {"O": {"number": 6.125, "median_distance_angstrom": 2.105}}, "O": {"Al": {"number": 0.659, "median_distance_angstrom": 1.794}, "Hf": {"number": 1.114, "median_distance_angstrom": 2.105}, "Si": {"number": 0.826, "median_distance_angstrom": 1.629}}, "Si": {"O": {"number": 4.037, "median_distance_angstrom": 1.629}}}, "spectrum": {"note": "Near and below the gap it includes the defect states that so fast a quench leaves.", "photon_energy_ev": [5.1, 5.6, 6.1, 6.6, 7.1, 7.6, 8.1, 8.6, 9.1], "epsilon_2": [0.0, 0.0, 0.025, 0.211, 0.66, 1.397, 1.994, 2.486, 2.652]}, "notes_on_the_results": {"remarks": ["HSE06's highest filled and lowest empty levels at Γ, which may be a defect's, lie 5.88, 5.57, 5.73, 5.98 eV apart in the cells. It puts the six levels on each side of the gap 1.18 eV further apart, on average, than r²SCAN does.", "Tauc's line is fitted to the cells' mean r²SCAN spectrum of independent electrons, raised by that much, where α is 30,000 to 200,000 cm⁻¹. α first reaches 10,000 cm⁻¹ at 6.35 eV and 100,000 cm⁻¹ at 7.05 eV.", "The cells' own indices are 1.705, 1.714, 1.735, 1.746, and those cells' mean density is 4.855 g/cm³."]}, "run_times": ["melt and quench on the learned potential PET-MAD-S 1.6 (with VASP's single points, to correct its pressure), 6 runs (100 to 103 atoms): 6,650 to 7,931 s each on 4 vCPUs (AMD EPYC).", "r²SCAN+rVV10 relaxation in VASP, 6 runs (100 to 103 atoms): 306 to 865 s each on 16 vCPUs (AMD EPYC, Intel Xeon).", "r²SCAN response to a field in VASP, 4 runs (100 to 103 atoms): 1,461 to 4,076 s each on 16 vCPUs (AMD EPYC, Intel Xeon).", "r²SCAN+rVV10 force constants in VASP, 4 runs (100 to 103 atoms): 805 to 1,454 s each on 16 vCPUs (AMD EPYC).", "r²SCAN+rVV10 elastic constants in VASP, 6 runs (100 to 103 atoms): 812 to 1,258 s each on 16 vCPUs (AMD EPYC, Intel Xeon).", "HSE06 levels in VASP, 4 runs (100 to 103 atoms): 187 to 260 s each on 16 vCPUs (AMD EPYC, Intel Xeon).", "r²SCAN optical spectrum in VASP, 4 runs (100 to 103 atoms): 646 to 825 s each on 16 vCPUs (AMD EPYC, Intel Xeon)."]}